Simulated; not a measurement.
{"formula": "Mo6O11", "space_group": "P-1", "property": "orbital make-up of the electronic states", "method": {"name": "r²SCAN+U (U = 2.7 eV on Mo), with Löwdin's projections of the states", "program": "our DFT code", "known_error": "In our tests on eleven compounds of Cr to Ni, VASP's U, which acts on other orbitals than our DFT code's, gave the d states 1 to 9 points more of the valence edge, in one made the lowest empty state another band's, and moved the d states' centre up by up to 0.4 eV and the anion's p down by up to 0.6 in the five where those were compared, while another choice of orbitals often changes a share by 10 to 60% of itself."}, "notes": ["Our DFT code projects the states on free atoms' orbitals, made orthogonal by Löwdin's method, and our own script averages over energy, so counts and shares are approximate.", "A shell's centre is the mean energy of the middle 80% of its filled states, over all its element's atoms, and its marks are the means around their 10% and 90% points. Its count includes its share of the bonds, so a formally empty shell has one too.", "What a shell has below the lowest energy that is counted, as in the 2s bands of N, O and F, is left out, so its count can be short.", "Energies are from the Fermi level, and states are counted down to −12 eV. A shell may have gaps between its marks, so its centre is a mean and needn't be a level. Weight in a distant band can pull a mark far out, and the centre too.", "The U lowers the filled states of the shell that it acts on and raises the empty ones, so these figures depend on its size.", "Densities of states are of both spins, and are converged to about 5%, except beside narrow peaks and in dips. Those at the Fermi level are averaged over about 0.1 eV, so beside a steep edge they take in its tail.", "The rest of the states lies in shells that aren't named, such as most elements' outer s, or in no orbital, as between the atoms. Most metals' empty p shells aren't projected on, so their neighbours' counts and shares take in part of that weight.", "The remaining notes are on the crystal's structure and ground state.", "In r²SCAN+U, our DFT code puts Mo₂O₃, of which our lists have no measured sample, 0.2 eV per Mo below a mixture of Mo and MoO₂, with the metal at its fitted energy. VASP, whose U acts on other orbitals, puts it 0.1 eV above. So the energy of a reaction in which trivalent Mo changes its valence is unsure by a few tenths of an eV per Mo, which can bear on the energy above the hull.", "r²SCAN+U can choose the wrong magnetic order, or give one to a crystal that really has none."], "caution": "The crystal's structure or ground state is in some doubt; see the notes after the results.", "values": {"filled_shells": {"Mo 4d": {"electrons_per_atom": 3.9, "centre_eV": -3.93, "lower_mark_eV": -7.1, "upper_mark_eV": -0.9}, "O 2p": {"electrons_per_atom": 4.9, "centre_eV": -4.76, "lower_mark_eV": -6.8, "upper_mark_eV": -2.4}}, "states_at_the_fermi_level_per_eV_per_atom": 0.069, "mean_states_per_eV_per_atom_in_ranges_from_the_fermi_level": {"−1.5 to 0 eV": 0.38, "−0.3 to 0 eV": 0.096, "0 to 0.3 eV": 0.1, "0 to 1.5 eV": 0.15}, "shares_at_the_fermi_level_percent": {"Mo 4d": 57, "O 2p": 40, "the rest": 3}, "states_at_the_fermi_level_per_eV_per_atom_of_its_element": {"Mo 4d": 0.11, "O 2p": 0.043}}, "structure": {"cell": {"a": 5.691, "b": 7.409, "c": 10.037, "alpha": 88.89, "beta": 82.66, "gamma": 73.07}, "sites": [["Mo", "2i", 0.1684, 0.3058, 0.0583], ["Mo", "2i", 0.1778, 0.8071, 0.0559], ["Mo", "2i", 0.2291, 0.3574, 0.4141], ["Mo", "2i", 0.2327, 0.8577, 0.413], ["Mo", "2i", 0.3106, 0.4333, 0.7602], ["Mo", "2i", 0.3129, 0.9277, 0.7614], ["O", "2i", 0.013, 0.0875, 0.1184], ["O", "2i", 0.0518, 0.4212, 0.2493], ["O", "2i", 0.098, 0.6394, 0.4715], ["O", "2i", 0.1263, 0.9801, 0.6031], ["O", "2i", 0.1857, 0.2059, 0.8422], ["O", "2i", 0.2232, 0.5443, 0.9596], ["O", "2i", 0.3487, 0.7319, 0.2246], ["O", "2i", 0.3614, 0.0752, 0.3543], ["O", "2i", 0.4107, 0.3066, 0.5716], ["O", "2i", 0.4389, 0.6493, 0.7004], ["O", "2i", 0.4741, 0.8437, 0.925]], "relaxed_in": "r²SCAN+U (U = 2.7 eV on Mo)", "starting_structure": "a guess, made by putting other elements into another crystal's structure, and relaxing or resizing it with learned potentials"}, "ground_state": {"method": "r²SCAN+U", "program": "our DFT code", "energy_above_hull_meV_per_atom": 43, "magnetic_order": "antiferromagnetic"}, "notes_on_the_results": {"notes": ["Within 1.5 eV of the Fermi level the density of states, per eV and atom and averaged over about 0.1 eV, is highest (0.72) at the lower end of that range. Within 1.5 eV of the Fermi level it is lowest (0.045) at the upper end of that range.", "The remaining notes are on the crystal's structure and ground state.", "The electrons with a U may settle in several states, and this is the lowest that a search found in this cell.", "The crystal comes out as a metal with its U, which suits insulators: a U favours moments, and an order of charges or orbitals that would open a gap can be missed.", "A U works against bonds between atoms of Mo or W, and favours moments in their place: in our tests with r²SCAN, it removed the pairs of MoO₂'s measured structure, and took the real La₂Mo₂O₇ from 9 to 67 meV per atom above the hull. This crystal has such bonds, so its energy above the hull is probably too high. Here such atoms have moments and lie near enough to bond, so those moments, the structure and any gap may be false."]}, "run_times": {"this_property": ["Our DFT code, r²SCAN+U single point with density of states (68 atoms, 105 k-points, 480-point k-mesh for the density of states, spin-polarised): 16 min on 32 vCPUs (Intel Xeon)."]}}